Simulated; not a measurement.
{"series": "Ions by the loss of X from SnEt3X, in the gas", "what_changes": "the ligand X", "about": "These values are gathered from the members' own records, and the series may have further members that aren't given here. A pair of members is compared in the methods that have both. The methods disagree on it if two put it in opposite orders, each by more than any stated margin, and it's otherwise too close to tell if one is within that margin. Signs are counted likewise. A percentage is null where the mean size is within the margin. Agreement between methods doesn't show that they're right.", "quantities": [{"quantity": "the threshold at 0 K of dissociative attachment, with the electron on what is lost, in eV", "methods_and_checks": ["A threshold is the least energy that an electron has to bring for the parts at rest, with no barrier or resonance calculated, and a negative one means that the step gives out energy. Single points in PySCF, in a triple-zeta basis with diffuse functions (quadruple zeta for CCSD(T)), on ωB97X-D3(BJ) structures, with a shared spin–orbit shift and, unless the value is vertical, zero-point energy. A member may never have been made. Each ion has the lowest form that any start reached. Other isomers weren't searched for, and may lie lower. Thresholds of attachment aren't checked against measurements."], "members": [{"member": "e⁻ + SnHEt3 → SnEt3 + H⁻ (X = H)", "ωB97M-V": 2.45, "PBE0-D3(BJ)": 2.5, "r²SCAN-D4": 2.39, "B2GP-PLYP-D3(BJ)": 2.62, "CCSD(T)": 2.51}, {"member": "e⁻ + SnEt4 → SnEt3 + C2H5⁻ (X = Et)", "ωB97M-V": 3.01, "PBE0-D3(BJ)": 3.03, "r²SCAN-D4": 2.87, "B2GP-PLYP-D3(BJ)": 3.07, "CCSD(T)": 3.04}, {"member": "e⁻ + SnEt3Cl → SnEt3 + Cl⁻ (X = Cl)", "ωB97M-V": 0.72, "PBE0-D3(BJ)": 0.73, "r²SCAN-D4": 0.65, "B2GP-PLYP-D3(BJ)": 0.76}], "agreement": {"margin": 0.05, "all methods": {"on_each_member's_sign": {"agree": 3, "disagree": 0}, "on_each_pair's_order": {"agree": 3, "disagree": 0}}, "PBE0-D3(BJ) against ωB97M-V": {"on_each_member's_sign": {"agree": 3, "disagree": 0}, "on_each_pair's_order": {"agree": 3, "disagree": 0}, "mean_difference": 0.0267, "mean_absolute_difference_as_percent_of_the_mean_size": 1.3, "mean_absolute_difference_in_changes_between_members_as_percent_of_their_mean_size": 1.7}, "r²SCAN-D4 against ωB97M-V": {"on_each_member's_sign": {"agree": 3, "disagree": 0}, "on_each_pair's_order": {"agree": 3, "disagree": 0}, "mean_difference": -0.09, "mean_absolute_difference_as_percent_of_the_mean_size": 4.4, "mean_absolute_difference_in_changes_between_members_as_percent_of_their_mean_size": 3.5}, "B2GP-PLYP-D3(BJ) against ωB97M-V": {"on_each_member's_sign": {"agree": 3, "disagree": 0}, "on_each_pair's_order": {"agree": 3, "disagree": 0}, "mean_difference": 0.09, "mean_absolute_difference_as_percent_of_the_mean_size": 4.4, "mean_absolute_difference_in_changes_between_members_as_percent_of_their_mean_size": 5.7}, "CCSD(T) against ωB97M-V": {"on_each_member's_sign": {"agree": 2, "disagree": 0}, "on_each_pair's_order": {"agree": 1, "disagree": 0}, "mean_difference": 0.045, "mean_absolute_difference_as_percent_of_the_mean_size": 1.6, "mean_absolute_difference_in_changes_between_members_as_percent_of_their_mean_size": 5.4}}}, {"quantity": "the threshold at 0 K of dissociative ionisation, in eV", "methods_and_checks": ["A threshold is the least energy that an electron has to bring for the parts at rest, with no barrier or resonance calculated, and a negative one means that the step gives out energy. Single points in PySCF, in a triple-zeta basis with diffuse functions (quadruple zeta for CCSD(T)), on ωB97X-D3(BJ) structures, with a shared spin–orbit shift and, unless the value is vertical, zero-point energy. A member may never have been made. Each ion has the lowest form that any start reached. Other isomers weren't searched for, and may lie lower. The check that follows covers only the members that are marked as within it. On 16 measured thresholds of dissociative ionisation (of halomethanes, three hydrides and three carbonyls), ωB97M-V is off by a mean of 0.25 eV (2.1%), which passes the limit of 3% that was set beforehand, as do its trends."], "members": [{"member": "e⁻ + SnHEt3 → SnEt3⁺ + H + 2 e⁻ (X = H)", "ωB97M-V": 9.32, "PBE0-D3(BJ)": 9.16, "r²SCAN-D4": 9.25, "B2GP-PLYP-D3(BJ)": 9.21, "CCSD(T)": 9.39}, {"member": "e⁻ + SnEt4 → SnEt3⁺ + C2H5 + 2 e⁻ (X = Et)", "ωB97M-V": 8.88, "PBE0-D3(BJ)": 8.72, "r²SCAN-D4": 8.61, "B2GP-PLYP-D3(BJ)": 8.81, "CCSD(T)": 8.98}, {"member": "e⁻ + SnEt3Cl → SnEt3⁺ + Cl + 2 e⁻ (X = Cl)", "ωB97M-V": 10.42, "PBE0-D3(BJ)": 10.33, "r²SCAN-D4": 10.41, "B2GP-PLYP-D3(BJ)": 10.35}], "agreement": {"margin": 0.05, "all methods": {"on_each_member's_sign": {"agree": 3, "disagree": 0}, "on_each_pair's_order": {"agree": 3, "disagree": 0}}, "PBE0-D3(BJ) against ωB97M-V": {"on_each_member's_sign": {"agree": 3, "disagree": 0}, "on_each_pair's_order": {"agree": 3, "disagree": 0}, "mean_difference": -0.137, "mean_absolute_difference_as_percent_of_the_mean_size": 1.4, "mean_absolute_difference_in_changes_between_members_as_percent_of_their_mean_size": 4.5}, "r²SCAN-D4 against ωB97M-V": {"on_each_member's_sign": {"agree": 3, "disagree": 0}, "on_each_pair's_order": {"agree": 3, "disagree": 0}, "mean_difference": -0.117, "mean_absolute_difference_as_percent_of_the_mean_size": 1.2, "mean_absolute_difference_in_changes_between_members_as_percent_of_their_mean_size": 16.9}, "B2GP-PLYP-D3(BJ) against ωB97M-V": {"on_each_member's_sign": {"agree": 3, "disagree": 0}, "on_each_pair's_order": {"agree": 3, "disagree": 0}, "mean_difference": -0.0833, "mean_absolute_difference_as_percent_of_the_mean_size": 0.9, "mean_absolute_difference_in_changes_between_members_as_percent_of_their_mean_size": 2.6}, "CCSD(T) against ωB97M-V": {"on_each_member's_sign": {"agree": 2, "disagree": 0}, "on_each_pair's_order": {"agree": 1, "disagree": 0}, "mean_difference": 0.085, "mean_absolute_difference_as_percent_of_the_mean_size": 0.9, "mean_absolute_difference_in_changes_between_members_as_percent_of_their_mean_size": 6.8}}}, {"quantity": "the threshold at 0 K of dissociative attachment, with the electron on what remains, in eV", "methods_and_checks": ["A threshold is the least energy that an electron has to bring for the parts at rest, with no barrier or resonance calculated, and a negative one means that the step gives out energy. Single points in PySCF, in a triple-zeta basis with diffuse functions (quadruple zeta for CCSD(T)), on ωB97X-D3(BJ) structures, with a shared spin–orbit shift and, unless the value is vertical, zero-point energy. A member may never have been made. Each ion has the lowest form that any start reached. Other isomers weren't searched for, and may lie lower. Thresholds of attachment aren't checked against measurements."], "members": [{"member": "e⁻ + SnHEt3 → SnEt3⁻ + H (X = H)", "ωB97M-V": 1.6, "PBE0-D3(BJ)": 1.57, "r²SCAN-D4": 1.51, "B2GP-PLYP-D3(BJ)": 1.53, "CCSD(T)": 1.55}, {"member": "e⁻ + SnEt4 → SnEt3⁻ + C2H5 (X = Et)", "ωB97M-V": 1.15, "PBE0-D3(BJ)": 1.13, "r²SCAN-D4": 0.87, "B2GP-PLYP-D3(BJ)": 1.13, "CCSD(T)": 1.14}, {"member": "e⁻ + SnEt3Cl → SnEt3⁻ + Cl (X = Cl)", "ωB97M-V": 2.69, "PBE0-D3(BJ)": 2.74, "r²SCAN-D4": 2.67, "B2GP-PLYP-D3(BJ)": 2.67}], "agreement": {"margin": 0.05, "all methods": {"on_each_member's_sign": {"agree": 3, "disagree": 0}, "on_each_pair's_order": {"agree": 3, "disagree": 0}}, "PBE0-D3(BJ) against ωB97M-V": {"on_each_member's_sign": {"agree": 3, "disagree": 0}, "on_each_pair's_order": {"agree": 3, "disagree": 0}, "mean_difference": 0.0, "mean_absolute_difference_as_percent_of_the_mean_size": 1.8, "mean_absolute_difference_in_changes_between_members_as_percent_of_their_mean_size": 5.2}, "r²SCAN-D4 against ωB97M-V": {"on_each_member's_sign": {"agree": 3, "disagree": 0}, "on_each_pair's_order": {"agree": 3, "disagree": 0}, "mean_difference": -0.13, "mean_absolute_difference_as_percent_of_the_mean_size": 7.2, "mean_absolute_difference_in_changes_between_members_as_percent_of_their_mean_size": 16.9}, "B2GP-PLYP-D3(BJ) against ωB97M-V": {"on_each_member's_sign": {"agree": 3, "disagree": 0}, "on_each_pair's_order": {"agree": 3, "disagree": 0}, "mean_difference": -0.0367, "mean_absolute_difference_as_percent_of_the_mean_size": 2.0, "mean_absolute_difference_in_changes_between_members_as_percent_of_their_mean_size": 3.2}, "CCSD(T) against ωB97M-V": {"on_each_member's_sign": {"agree": 2, "disagree": 0}, "on_each_pair's_order": {"agree": 1, "disagree": 0}, "mean_difference": -0.03, "mean_absolute_difference_as_percent_of_the_mean_size": 2.2, "mean_absolute_difference_in_changes_between_members_as_percent_of_their_mean_size": 8.9}}}]}